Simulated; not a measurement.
{"formula": "HfP", "space_group": "R3m", "property": "optical response and colour of a metal", "method": {"name": "r²SCAN", "program": "dft", "known_error": "In our tests on 21 metals, its reflectance near 633 nm missed the measured one by 4 percentage points in the median, but by 19 to 28 in copper, TiN and AuAl₂, and in an earlier test by 38 in VN."}, "notes": ["The spectrum is that of independent particles, without local fields or spin–orbit coupling. The free electrons' damping isn't calculated, but taken as 0.1 eV. The transitions between bands are smeared by 0.1 eV, and their lifetimes, which would smooth peaks and dips, are left out.", "A reflectance is a flat surface's at normal incidence, and the colour is that of its mirror reflection in daylight. They and ε are means over polarisations. The film is free-standing and has that mean ε, and the sunlight is AM1.5G. The sphere is far smaller than the wavelength, and a value for a range is a mean over photon energy. The dip is the lowest clear local minimum from 390 to 750 nm, and its place is only rough.", "The lowest plasmon is taken as the first energy at which ε₁ rises through zero with an ε₂ under 2, or under 5 if that zero is sharp. The strongest peak of energy loss can lie far higher. Over 8 eV ε₁ often grazes zero, so the plasmon can be many eV wide, and another zero could have counted. Its energy hasn't been tested against measurement."], "caution": "The crystal's structure or ground state is in some doubt; see the notes after the results.", "structure": {"cell": {"a": 3.628, "c": 18.942}, "sites": [["Hf", "3a", 0, 0, 0], ["Hf", "3a", 0, 0, 0.1773], ["P", "3a", 0, 0, 0.4209], ["P", "3a", 0, 0, 0.5896]], "relaxed_in": "r²SCAN", "starting_structure": "a calculated one from the Alexandria database"}, "values": {"unscreened_plasma_energy_of_free_electrons_eV": 1.92, "least_unscreened_plasma_energy_over_polarisations_eV": 1.45, "polarisation_of_plasmon_and_onset": "across c", "lowest_plasmon_eV": 19.74, "interband_onset_eV": null, "reflectance_percent": {"450 nm": 41, "550 nm": 50, "633 nm": 52, "650 nm": 52}, "permittivity_at_633_nm": {"ε1": 3.3, "ε2": 22}, "dip_in_reflectance": {"wavelength_nm": 420, "reflectance_percent": 41}, "interband_ε2": {"0.5 eV": 19, "0.75 eV": 42, "1 eV": 45, "1.25 eV": 32, "1.5 eV": 24, "2 eV": 21, "3 eV": 13, "5 eV": 10}, "colour_CIELAB": {"L*": 76, "a*": -2, "b*": 8, "C*": 8}, "sunlight_absorbed_by_an_opaque_piece_percent": 47, "daylight_through_a_10_nm_film_percent": 24, "width_of_hyperbolic_range_eV": 0.0, "absorption_of_a_small_sphere_in_water_um2_per_um3": {"400 to 700 nm": 14, "700 to 1350 nm": 4.5}, "mean_interband_ε2_from_800_to_2500_nm": 35}, "ground_state": {"method": "r²SCAN", "program": "dft", "energy_above_hull_meV_per_atom": 54, "magnetic_order": "none"}, "notes_on_the_results": {"notes": ["The free electrons' plasma energy is 1.92 eV (2.1 across c and 1.4 along c). The plasmon is given for light polarised across c, where the crystal conducts best. That polarisation's ε₁ first rises through zero at 0.27 eV, but with an ε₂ of 31 that is too damped to count as a plasmon. The lowest zero that is sharp, or has little loss, is the plasmon at 19.74 eV.", "Up to 8 eV, the mean ε₂ of the transitions between bands has local peaks of 47 at 0.9 eV and 18 at 3.2 eV. For light polarised across c, the ε₂ of the transitions between bands is already over 1 at 0.3 eV, the lowest energy that is looked at, so no onset is given. A clear window, in which it stays under 1 just above the plasmon, is looked for only where the plasmon lies under 5 eV.", "At 633 nm, by axis, ε is 3.8 + 17i across c and 2.2 + 31i along c. Depending on the polarisation, it reflects 48% across c and 59% along c, a contrast of 11 points.", "The absorption of a small sphere of it in water has no strong, clear peak between 0.5 and 5 eV, but rises to 43 μm² per μm³ by 5 eV. The sphere's plasmon needs ε₁ near −3.5 and a small ε₂.", "From 4.91 eV to 5.80 eV, ε₁ is negative for one polarisation and positive for another, and that is the widest of several such stretches. But to count as hyperbolic it has to be larger in size than ε₂ in both, and no such range is 0.05 eV wide. Within that stretch it comes nearest at 5.48 eV, where ε is 1.6 + 9.5i across c and −1.3 + 9.6i along c.", "The remaining notes are on the crystal's structure and ground state.", "The crystal lies 54 meV per atom above another structure of this formula, one from the Materials Project in space group P6_3/mmc."]}, "run_times": {"this_property": ["r²SCAN single point with independent-particle optics (4 atoms, 864 k-points, 64 bands, k·p interpolation between the k-points): 31 s on 4 vCPUs (AMD EPYC)."]}}